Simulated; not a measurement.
{"formula": "Mn2InO5", "space_group": "Cmcm", "property": "plasma frequency and Fermi velocity", "method": {"name": "r²SCAN+U (U = 1.7 eV on Mn)", "program": "The DFT code and BoltzTraP2 26.3.1", "known_error": "In our tests on 28 metals, its plasma frequencies missed the measured ones by 13% in the median and were mostly too high, most of all in the magnets Fe and FeSn, at 1.7 and 2.6 times the measured."}, "notes": ["BoltzTraP2 interpolated the bands from 252 irreducible k-points. The sums over the Fermi surface are at 300 K, without spin–orbit coupling. The plasma frequency is Drude's, unscreened. All electrons are taken to have one mean free path λ, which isn't calculated. Correlations that make electrons heavier are left out.", "These figures depend on the U, and this method can leave a real Mott insulator metallic.", "These are the figures of the magnetic order that is given, and can change much with that order.", "The remaining notes are on the crystal's structure and ground state.", "r²SCAN+U can choose the wrong magnetic order, or give one to a crystal that really has none."], "caution": "Some of these results are doubtful; see the notes after them.", "structure": {"cell": {"a": 3.967, "b": 9.699, "c": 9.967}, "sites": [["Mn", "8f", 0, 0.1374, 0.0552], ["In", "4c", 0, 0.7948, 0.25], ["O", "4c", 0, 0.211, 0.25], ["O", "8f", 0, 0.0474, 0.6092], ["O", "8f", 0, 0.3136, 0.551]], "relaxed_in": "r²SCAN+U (U = 1.7 eV on Mn)", "starting_structure": "a calculated one from the Alexandria database"}, "values": {"plasma_frequency_eV": 2.25, "rms_fermi_velocity_1e5_m_per_s": 4.8, "resistivity_times_mean_free_path_1e-16_ohm_m2": 46.7, "lowest_plasma_frequency_eV": 0.2, "highest_plasma_frequency_eV": 3.89, "resistivity_times_mean_free_path_along_best_axis_1e-16_ohm_m2": 15.6, "resistivity_times_mean_free_path_along_worst_axis_1e-16_ohm_m2": null}, "ground_state": {"method": "r²SCAN+U", "program": "dft", "energy_above_hull_meV_per_atom": 100, "magnetic_order": "antiferromagnetic"}, "notes_on_the_results": {"notes": ["The plasma frequency is 3.89 eV along a, 0.22 along b and 0.20 along c, with a root mean square of 2.25. On their own k-mesh, these sums have 0.10 states per eV and atom at the Fermi level.", "The resistivity times λ is 15.6 × 10⁻¹⁶ Ω m² along a, 4300 along b and 6300 along c, with a harmonic mean of 46.7. A product of over 999 isn't given as a value, since it is only rough, and the k-mesh's noise can make it far too low.", "Its free electrons move almost only along one direction. Such a metal often opens a gap by a Peierls distortion, which needs a larger cell or less symmetry than the relaxation allows.", "The remaining notes are on the crystal's structure and ground state.", "Another structure of this formula, one from the Materials Project in space group Pbam, lies 94 meV per atom below the crystal.", "The crystal comes out as a metal with its U, which suits insulators: a U favours moments, and an order of charges or orbitals that would open a gap can be missed."]}, "run_times": {"this_property": ["r²SCAN+U single point with band energies, 5 runs (32 atoms, 240 k-points, spin-polarised): from 42 s (bands at 48 k-points) to 2.7 min (bands at 320 k-points) on 16 vCPUs (AMD EPYC), summing to 9.1 min.", "BoltzTraP2, band interpolation and Boltzmann transport, 3 runs (32 atoms, 8 bands): from 3 s (48 irreducible k-points) to 3 s (252 irreducible k-points) on 4 vCPUs (AMD EPYC), summing to 9 s.", "Together these used 2.4 vCPU-hours."]}}